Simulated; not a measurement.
{"property": "core-level binding energies and their shifts (XPS)", "surface": "zinc-blende ZnS(110), with one H₂S for each top Zn, a third of them split into SH and H", "species": "MoO2Cl2 (dichlorodioxomolybdenum), adsorbed whole. Its Mo is bonded to 1 S of the surface. It accepts 1 hydrogen bond.", "structure_from": "r²SCAN+rVV10 in our DFT code relaxed it, after a search with a learned potential. It's the lowest structure found in which the adsorbate stays whole, and its reactions, which may lead lower, weren't searched for. In that functional it lies at -0.83 eV from the clean slab and the free adsorbate.", "slab": "The slab was cut from the bulk crystal, with 5 atomic layers and a bare, relaxed back. The lowest 2 are held. The top's arrangement is the lowest in DFT of several that annealing with the learned potential PET-MAD-S proposed. Here its cell has 30 Zn, 36 S, 12 H, Mo, 2 O and 2 Cl in all, on 1.22 nm², which makes 0.82 of the added species per nm². Its whole H₂S molecules would probably leave at the temperatures of deposition. The clean face is metastable, as a rearranged form of a slab of 78 atoms lies about 0.1 eV lower in r²SCAN+rVV10.", "definition": "A binding energy is the energy that takes one electron out of that atom's core shell, with the other electrons relaxed and the nuclei held, as in the main line of an X-ray photoelectron spectrum (XPS). It counts from the clean face's vacuum level, with the substrate's own lines held where they are on the clean face, as spectra are aligned in practice. A measured spectrum counts from the sample's Fermi level, and so lies several eV lower, so it's the distances between the lines here, the substrate's included, that compare with one. A shift is this line less the other, so that a positive one is a higher binding energy. Its initial-state part is the change in the depth of the shell's Kohn–Sham level without a hole, and its final-state part is the rest, which is negative where the hole is better screened. Satellites, multiplets and vibrations are left out.", "method": "Plane-wave PAW DFT in VASP 6.6.1, in r²SCAN, HSE06 and PBEsol, all on that one structure, with a cutoff of 450 eV, real-space projectors, Gaussian smearing of 0.05 eV, a shifted 2×2 mesh, and the Coulomb kernel cut off across the vacuum. The PAW files are Zn, S_GW, H, Mo_sv, O and Cl_GW. Each energy is the difference of two self-consistent total energies, with and without the hole (ΔSCF). The hole is spherical and has no spin, and the rest of the core is frozen. The runs have no spin. The electron leaves the slab. Our own classical correction turns the thin slab, with a hole in every cell, into a thick solid with one hole. It treats the hole as a charge in a layered dielectric (after Komsa and Pasquarello, Phys. Rev. Lett. 110, 095505, 2013), whose permittivity is the slab's own answer to a field in r²SCAN. With a hole the bands' fillings are held, with few or no empty bands, so VASP's warnings of too few bands and of their order are expected. The energy is minimised until a step gains under 3 meV, or for at most 16 steps (twice, if those still gain over 30), in PBEsol from the ground state's orbitals, and then in each other functional from the last one's. That aims at the state which grows out of the ground state, though where the hole pulls an empty level down, electrons can drift into it. HSE06 took one point of that mesh, plus r²SCAN's change from there to the whole mesh. Charges are Bader's, from critic2, and count the hole's own. They're only a rough guide to a shift, since a hole makes its atom's basin swell, and the border between two atoms of one element moves easily. So a species' gain of Bader electrons overstates what the hole draws from the slab, most of all where its atom is bonded to the surface. A bond here is a distance within about 0.4 Å of the sum of two covalent radii.", "scale": "", "known_errors": "Our lab check was on bare and ended faces of Si, Ge, diamond and SiC, small organic molecules on Si and Ge, and bare III–V faces. r²SCAN missed 31 measured shifts between two lines of one element in one sample by 0.12 eV on average, or 25% of their mean size (HSE06 by 0.12 eV and PBEsol by 0.14 eV), and by 0.6 at most, and had the right sign in 24 of the 25 of 0.2 eV or more. It missed 6 distances between lines of unlike elements by 0.17 eV on average, or 0.06% (HSE06 by 0.16 eV and PBEsol by 0.24 eV), and by 0.3 at most. In a change of those from one species or surface to another it missed by 0.23 eV, or 25% of the changes' mean size. That met our own marks. It had no case like this one, with such a species on this sort of substrate, so these values' errors may be larger. A transition metal's own line in a compound is less sure: r²SCAN missed 6 measured shifts of Ti, Cr, Fe and Co between gases by 0.45 eV on average, or 18% (HSE06 by 0.30 eV). The scale of Mo and Zn is set in a metallic crystal, and carries over to other materials less well. On such scales r²SCAN's binding energies of gases were off from measurements by -0.1 to +0.1 eV for Sn, -1.2 to -0.3 eV for Ti, -1.1 to -0.3 eV for Cr, +0.3 to +0.4 eV for Fe and +0.2 to +0.9 eV for Co (at most 0.3%), and no other element was tested. A distance between such a line and another element's has that error too, and shifts between like compounds should be surer. On the molecules by which we chose the PAW files, r²SCAN's shifts differed on average from those of all-electron PySCF, whose whole core relaxes, by 0.17 eV for Mo (3%; 4 molecules; 0.04 eV in the final-state part alone), 0.09 eV for Cl (3%; 7 molecules; 0.03 eV in the final-state part alone), 0.03 eV for O (2%; 8 molecules; 0.05 eV in the final-state part alone), 0.29 eV for S (6%; 6 molecules; 0.05 eV in the final-state part alone) and 0.14 eV for Zn (6%; 3 molecules; 0.29 eV in the final-state part alone). In tests on a few insulators and semiconductors, a line moved by 0.03 eV on average and 0.16 at most with the holes twice as far apart, at the same coverage (21 holes, in PBEsol); by 0.03 eV on average and 0.10 at most with a thicker slab (9 holes, in PBEsol); by 0.01 eV on average and 0.08 at most with a finer k-mesh (15 holes, in PBEsol); by 0.03 eV on average and 0.13 at most with a cutoff of 600 eV and exact projectors (9 holes, in r²SCAN). Between our thin slabs of one compound, the distance of the substrate's own lines from each other varies by up to about 0.4 eV (0.7 in SrTiO₃). No shift of a surface species from a free molecule was checked against measurements, and such a one also has the error of the face's vacuum level. The lines are for this coverage, and include the field of the species in the other cells. In three PBEsol tests outside metals, a quarter of the coverage moved a line by 0.14 to 0.37 eV, or 14 to 27% of the species' change to the vacuum level. A line also depends on its structure: bonds 0.02 Å shorter moved one molecule's Hf 4f by 0.22 eV.", "substrate": {"about": "Its own lines are of a hole on one atom near the clean slab's middle, which is only 6 Å under its outermost atoms, moved by their initial-state shifts to the mean of that element's atoms there.", "binding_energy_eV": {"Zn 2p3/2": {"r²SCAN": 1026.57, "HSE06": 1026.63, "PBEsol": 1026.46}, "S 2p3/2": {"r²SCAN": 166.37, "HSE06": 166.36, "PBEsol": 166.47}}, "electronic_permittivity_in_the_slab's_middle_in_r²SCAN": 5.5, "change_of_the_vacuum_level_from_the_clean_face's_in_r²SCAN_eV": 0.75}, "lines": [{"line": "Mo 3d5/2", "atom": "Mo1", "which_is": "Mo in MoO2Cl2, bonded to 2 O and 2 Cl, and to S of the surface", "atoms_like_it_with_itself": 1, "bond_lengths_ang": {"O": [1.68, 1.71], "Cl": [2.28, 2.34], "surface S": [2.66]}, "height_over_the_clean_face's_outermost_heavy_atom_ang": 2.0, "binding_energy_eV": {"r²SCAN": null, "HSE06": null, "PBEsol": null}}, {"line": "Cl 2p3/2", "atom": "Cl2", "which_is": "Cl in MoO2Cl2, bonded to Mo", "atoms_like_it_with_itself": 2, "bond_lengths_ang": {"Mo": [2.34]}, "height_over_the_clean_face's_outermost_heavy_atom_ang": 1.6, "binding_energy_eV": {"r²SCAN": 203.52, "HSE06": 203.55, "PBEsol": 203.53}, "shifts": [{"from": "free MoO2Cl2's Cl bonded to Mo", "eV": {"r²SCAN": -3.02, "HSE06": -3.04, "PBEsol": -3.04}, "initial-state_part_in_r²SCAN_eV": -1.54, "final-state_part_in_r²SCAN_eV": -1.48}], "in_r²SCAN": {"bader_charge_without_and_with_the_hole_e": [-0.56, 0.07], "species'_gain_of_bader_electrons_with_the_hole": 0.18, "range_of_the_like_atoms'_initial-state_shifts_from_this_one_eV": [0.0, 0.15], "correction_for_the_hole's_images_already_included_eV": 2.99}}, {"line": "O 1s", "atom": "O3", "which_is": "O in MoO2Cl2, bonded to Mo", "atoms_like_it_with_itself": 2, "bond_lengths_ang": {"Mo": [1.71]}, "hydrogen_bonds": ["accepted from S, 1.87 Å from the H"], "height_over_the_clean_face's_outermost_heavy_atom_ang": 1.0, "rerun": "So r²SCAN and HSE06 were run again from r²SCAN's own ground state, which stops sooner, with less of that transfer, and those are the values here. Where a transfer is real, the first value may be the better one. PBEsol's correction for the images takes the new dipole too. At first r²SCAN gave 535.59 eV.", "doubt": "Its energy was slow to settle, probably as electrons drifted into a level that the hole pulls down. So every functional's value may include some or all of that transfer, and a measured line may be split, or lie higher. ", "binding_energy_eV": {"r²SCAN": 535.87, "HSE06": 535.89, "PBEsol": 535.9}, "shifts": [{"from": "free MoO2Cl2's O bonded to Mo", "eV": {"r²SCAN": -2.53, "HSE06": -2.55, "PBEsol": -2.56}, "initial-state_part_in_r²SCAN_eV": -0.88, "final-state_part_in_r²SCAN_eV": -1.65}], "in_r²SCAN": {"bader_charge_without_and_with_the_hole_e": [-0.86, -0.58], "species'_gain_of_bader_electrons_with_the_hole": 0.27, "range_of_the_like_atoms'_initial-state_shifts_from_this_one_eV": [0.0, 0.11], "correction_for_the_hole's_images_already_included_eV": 2.97}}, {"line": "S 2p3/2", "atom": "S4", "which_is": "surface S bonded to H and Zn, and to Mo of the species", "atoms_like_it_with_itself": 1, "bond_lengths_ang": {"H": [1.35], "Zn": [2.33], "species Mo": [2.66]}, "hydrogen_bonds": ["donated to S, 2.69 Å from the H", "accepted from S, 2.49 Å from the H"], "height_over_the_clean_face's_outermost_heavy_atom_ang": -0.1, "binding_energy_eV": {"r²SCAN": 167.25, "HSE06": 167.3, "PBEsol": 167.28}, "shifts": [{"from": "the substrate's own line", "eV": {"r²SCAN": 0.88, "HSE06": 0.93, "PBEsol": 0.81}, "initial-state_part_in_r²SCAN_eV": 0.39, "final-state_part_in_r²SCAN_eV": 0.49}], "in_r²SCAN": {"bader_charge_without_and_with_the_hole_e": [-0.43, -0.34], "correction_for_the_hole's_images_already_included_eV": 2.79}}], "agreement_of_the_functionals": {"shifts_whose_sign_they_agree_on": 3, "shifts_whose_sign_they_disagree_on": 0, "their_mean_span": "0.06 eV, or 3% of the shifts' mean size"}, "clean_face's_top_atoms'_binding_energies_in_r²SCAN_eV": ["S bonded to 2 H and Zn, 0.1 Å deep: 168.48", "S bonded to H and Zn, 0.0 Å deep: 166.49", "S bonded to H and 3 Zn, 2.2 Å deep: 167.68", "S bonded to 3 Zn, 1.9 Å deep: 166.10", "S bonded to 4 Zn, 3.8 Å deep: 166.49"], "structure": {"about": "In Å, with z along the outward normal. The atoms with lines are numbered, and the rest of the species and the slab's nearest atoms follow.", "cell_ang": [[11.391, 0.0, 0.0], [0.0, 10.739, 0.0], [0.0, 0.0, 24.0]], "atoms": ["Mo1 0.00 0.00 0.00", "Cl2 -2.25 -0.58 -0.32", "O3 1.30 -0.49 -1.00", "S4 -0.76 1.55 -2.03", "O 0.42 1.44 0.75", "Cl 0.15 -1.52 1.69", "H 0.28 2.38 -2.25", "H 2.49 0.87 -1.51", "Zn -0.67 0.28 -3.97", "H 1.32 -1.71 -3.06", "H -3.23 1.88 -1.93", "H -2.26 3.60 -3.08", "S 1.40 -0.93 -4.16", "S 3.44 1.65 -2.11", "H 2.07 -3.56 -2.02", "H -3.59 -2.63 -2.70", "S -4.50 1.43 -1.98", "H 2.56 2.57 -2.60"]}, "run_times": ["the ground state of a slab in VASP, in PBEsol and then r²SCAN, with its answer to a field (83 atoms): 833 s on 16 vCPUs (Intel Xeon).", "the ground state of a slab in VASP, in PBEsol and then r²SCAN and then HSE06 (83 atoms): 1,678 s on 16 vCPUs (Intel Xeon).", "a core hole of a slab in VASP, in PBEsol and then r²SCAN, 4 runs (83 atoms): 465 to 644 s each on 16 vCPUs (AMD EPYC, Intel Xeon).", "a core hole of a slab in VASP, in PBEsol and then r²SCAN and then HSE06, 4 runs (83 atoms): 1,180 to 1,491 s each on 16 vCPUs (AMD EPYC).", "a core hole of a slab in VASP, in r²SCAN (83 atoms): 771 s on 16 vCPUs (AMD EPYC).", "a core hole of a slab in VASP, in r²SCAN and then HSE06 (83 atoms): 1,234 s on 16 vCPUs (AMD EPYC)."]}